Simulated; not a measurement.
{"title": "First ligand exchange, on α-cristobalite SiO₂(101) with 4.9 single silanols per nm²: B(OEt)₃ binds at O–H and loses OEt as EtOH", "sort": "first ligand exchange", "process": "Steps of this sort occur in a precursor's half-cycle of atomic layer deposition. These molecules and this surface are one of many combinations that were calculated for comparison, and need not be a working process.", "equation": "O–H* + B(OEt)₃ → O–B(OEt)₂* + EtOH", "notation": "A star marks what is bound to the surface. OEt is ethoxo.", "surface": "α-cristobalite SiO₂(101) with 4.9 single silanols per nm²", "molecules": ["B(OEt)₃, triethoxyborane (TEB)", "EtOH, ethanol"], "series": [{"series": "on several surfaces: B(OEt)₃ binds at X–H and loses OEt as EtOH", "what_changes": "the surface", "here": "α-cristobalite SiO₂(101) with 4.9 single silanols per nm²"}, {"series": "on α-cristobalite SiO₂(101) with 4.9 single silanols per nm²: M(OEt)₃ binds at O–H and loses OEt as EtOH", "what_changes": "the central atom M", "here": "B"}, {"series": "on α-cristobalite SiO₂(101) with 4.9 single silanols per nm²: BL₃ binds at O–H and loses L as HL", "what_changes": "the ligand L", "here": "OEt"}], "method": {"slab": "The slab was cut from the bulk crystal, with two sheets of tetrahedra. Its lowest layers are held at the bulk's places, and their cut bonds are capped with H. Its top was annealed with the learned potential PET-MAD-S 1.6, and r²SCAN+rVV10 then chose among several forms. The cell has r²SCAN+rVV10's own lattice constants. For this record DFT relaxed all but the 40 held atoms of the slab's 112 (Si₃₂H₁₆O₆₄), in a periodic cell of 12.86 by 12.86 Å at 99° (1.63 nm²) that is 25 Å high.", "dft": "Plane-wave PAW DFT in our DFT code, with a cutoff of 540 eV (around which the plane waves fade out), the Γ point alone, Gaussian smearing of 0.01 eV and a dipole correction. Each gas is one molecule in a box, at the same cutoff. Structures were converged on r²SCAN+rVV10's own forces, to 0.03 eV/Å unless a doubt says otherwise, by our optimiser, in which a learned potential only chooses the next point. Each energy is then a single point with a search for lower electronic states, magnetic ones included. The values in HSE06-D3(BJ), rev-vdW-DF2, RPBE and ωB97M-V are such single points on r²SCAN+rVV10's structures, and not those methods' own minima or saddles. RPBE has no dispersion term, so can put a state that dispersion binds, as it does a large adsorbed molecule, far too high.", "search": "Paths were searched with the potential PET-MAD (PET-MAD-S 1.6, learned from r²SCAN without spin), with D3(BJ) added. From 8 choices of reacting atoms it relaxed 218 poses with the bonds half made, tried to climb from 32 of them to saddles, and drove the bonds from 20 other starts, and found 51 paths, repeats included. The choices were of these sorts: at an OH bonded to one Si, with that group's own hydrogen; at an OH bonded to one Si, with the proton of a neighbour, an OH bonded to one Si. A second learned potential made 182 further searches for saddles and relaxed 200 poses of the adsorbed gas. 9 of the lowest paths were then tried in DFT. The record gives one that runs downhill from the gas if there is one, and otherwise the lowest, preferring those without side reactions. Each saddle has a negative curvature in DFT, and was followed down on both sides. A lower path, or another reaction altogether, may exist. Any barrier between the gas and the path's start wasn't searched for in DFT.", "zero_point_terms": "They are harmonic, from the vibrations of 13 atoms at and around the reacting bonds, with all the others held. Each is for r²SCAN+rVV10's own states, and needn't suit a method whose value is between others. None is given for a value whose free molecule isn't wholly among those atoms.", "warnings": "The optimiser's points go through the program's interface for dynamics, which can warn of a trajectory's energy whenever the search jumps to an unrelated structure. A real change of electronic state at a given structure shows against its single point, and is then listed as a doubt."}, "known_errors": ["This sort of step missed our check against measurements. Against 4 measured apparent activation energies, of silanes with silica's OH and of water with Al–CH₃, with zero-point terms added, r²SCAN+rVV10 was off by 0.27 eV on average (31% of their mean size), and too low in 2. On the same structures the error was 0.26 eV (30%) in HSE06-D3(BJ), 0.28 eV (33%) in rev-vdW-DF2, 0.48 eV (56%) in RPBE. Of 5 differences over 0.3 eV between those cases, r²SCAN+rVV10 had the right sign in 3, and was off by 0.45 eV (55%) on average. One reference was measured in supercritical CO₂, and one is our slope through two measured rates. No barrier of a metal precursor, or on a nitride, was checked. As a rough test of energies, one molecule's ligand exchanges in r²SCAN+rVV10 released this share of a whole cycle's measured heat, which includes the film's condensation: 72% for Al₂O₃.", "In 97 random steps of this kind, searched with one potential, a second search with twice the tries found a path more than 0.1 eV lower, or one with no barrier, in 16, where barriers averaged 0.9 eV. Three slower ones hadn't ended, and neither search can find a mechanism that wasn't among its routes.", "On our structures, mostly of non-metals, VASP's single points repeated 133 of r²SCAN+rVV10's barriers to 0.008 eV on average (1% of their mean size), and 159 reaction energies to 0.012 eV (1%). A finer k-mesh moved such values by under 0.01 eV on average (under 1%), and by 0.17 eV at most.", "Energies are electronic ones, extrapolated to no smearing, with no zero-point, thermal or entropy terms and no spin–orbit coupling. They hold for this slab and coverage, and the slab's size wasn't varied for this case."], "doubts": ["Some of these results are doubtful; see the notes after them."], "reacting_bonds": {"site_and_mechanism": "at an OH bonded to one Si, with the proton of a neighbour, an OH bonded to one Si", "bonds_to_form": ["H101–O124", "B113–O105"], "bonds_to_break": ["O97–H101"], "pairs_that_the_search_drew_together": ["H109–O97"], "bonds_free_to_break_or_stay": ["B113–O124", "O105–H109"]}, "outcome": "One saddle was found on the path.", "values": [{"quantity": "barrier", "definition": "The energy of the saddle less that of the adsorbed complex. The path itself starts 0.46 eV above the latter, and no barrier between those two was calculated.", "eV": {"r²SCAN+rVV10": 0.99, "HSE06-D3(BJ)": 1.1, "rev-vdW-DF2": 0.95, "RPBE": 1.42, "ωB97M-V": 1.15}, "agreement": "The slab's 4 methods with dispersion span 0.20 eV, or 20% of r²SCAN+rVV10's value.", "zero_point_term_to_add_eV": {"r²SCAN+rVV10": -0.11}}, {"quantity": "saddle's energy from the gas", "definition": "The energy of the saddle less that of the reactants apart. It's negative where the saddle lies below the gas's level.", "eV": {"r²SCAN+rVV10": -0.1, "HSE06-D3(BJ)": 0.0, "rev-vdW-DF2": -0.01, "RPBE": 1.54, "ωB97M-V": 0.05}, "agreement": "The slab's 4 methods with dispersion disagree on the sign, and span 0.15 eV. RPBE, without dispersion, has the opposite sign to r²SCAN+rVV10."}, {"quantity": "reverse barrier", "definition": "The energy of the saddle less that of the path's end.", "eV": {"r²SCAN+rVV10": 0.91, "HSE06-D3(BJ)": 0.96, "rev-vdW-DF2": 0.83, "RPBE": 0.95, "ωB97M-V": 1.05}, "agreement": "The slab's 4 methods with dispersion span 0.22 eV, or 24% of r²SCAN+rVV10's value.", "zero_point_term_to_add_eV": {"r²SCAN+rVV10": -0.17}}, {"quantity": "largest rise", "definition": "Each method's own largest rise from one state to a later one, between the reactants and the products, among the states that it calculated. In r²SCAN+rVV10 it's from the adsorbed complex to the saddle.", "eV": {"r²SCAN+rVV10": 0.99, "HSE06-D3(BJ)": 1.1, "rev-vdW-DF2": 0.95, "RPBE": 1.54, "ωB97M-V": 1.15}, "agreement": "The slab's 4 methods with dispersion span 0.20 eV, or 20% of r²SCAN+rVV10's value.", "zero_point_term_to_add_eV": {"r²SCAN+rVV10": -0.11}}, {"quantity": "adsorption energy", "definition": "The energy of the adsorbed complex less that of the reactants apart. It's negative where the gas binds, before it reacts. Only places near the reacting sites were searched.", "eV": {"r²SCAN+rVV10": -1.09, "HSE06-D3(BJ)": -1.1, "rev-vdW-DF2": -0.96, "RPBE": 0.12, "ωB97M-V": -1.1}, "agreement": "The slab's 4 methods with dispersion agree on the sign, and span 0.14 eV, or 13% of r²SCAN+rVV10's value. RPBE, without dispersion, has the opposite sign to r²SCAN+rVV10."}, {"quantity": "reaction energy", "definition": "The energy of the products apart less that of the reactants apart. It's negative where the step releases energy. The surface after was relaxed from this path's end, and may not be in its lowest form.", "eV": {"r²SCAN+rVV10": -0.35, "HSE06-D3(BJ)": -0.43, "rev-vdW-DF2": -0.3, "RPBE": -0.01, "ωB97M-V": -0.37}, "agreement": "The slab's 4 methods with dispersion agree on the sign, and span 0.13 eV, or 37% of r²SCAN+rVV10's value."}, {"quantity": "reaction energy to the lowest product found", "definition": "The same equation's energy, to the lowest product of a separate search over sites and conformers, which a learned potential proposed and DFT relaxed. No path to that product was calculated. This case's series take this value. Its route or site, before it relaxed: at an OH bonded to one Si, with the proton of a neighbour, an OH bonded to one Si. In it O98 is bonded to B113 and Si74; H102 is bonded to O105; O105 is bonded to H102 and Si81; B113 is bonded to O116, O98 and O132. It's the lower of the two in r²SCAN+rVV10, but in RPBE the product of the plain reaction energy lies lower.", "eV": {"r²SCAN+rVV10": -0.51, "HSE06-D3(BJ)": -0.56, "rev-vdW-DF2": -0.45, "RPBE": 0.15, "ωB97M-V": -0.53}, "agreement": "The slab's 4 methods with dispersion agree on the sign, and span 0.11 eV, or 22% of r²SCAN+rVV10's value. RPBE, without dispersion, has the opposite sign to r²SCAN+rVV10."}, {"quantity": "reaction energy before anything leaves", "definition": "The energy of the path's end less that of the reactants apart.", "eV": {"r²SCAN+rVV10": -1.01, "HSE06-D3(BJ)": -0.96, "rev-vdW-DF2": -0.84, "RPBE": 0.6, "ωB97M-V": -1.0}, "agreement": "The slab's 4 methods with dispersion agree on the sign, and span 0.17 eV, or 17% of r²SCAN+rVV10's value. RPBE, without dispersion, has the opposite sign to r²SCAN+rVV10."}, {"quantity": "desorption energy of what leaves", "definition": "The energy of the products apart less that of the path's end. It includes the surface's relaxation afterwards, and no barrier to it was searched for.", "eV": {"r²SCAN+rVV10": 0.65, "HSE06-D3(BJ)": 0.53, "rev-vdW-DF2": 0.54, "RPBE": -0.6, "ωB97M-V": 0.63}, "agreement": "The slab's 4 methods with dispersion agree on the sign, and span 0.12 eV, or 18% of r²SCAN+rVV10's value. RPBE, without dispersion, has the opposite sign to r²SCAN+rVV10."}], "rate_constants": {"about": "log₁₀ of rates in s⁻¹ over one saddle at one site, by harmonic transition-state theory. Each takes its method's energies, and r²SCAN+rVV10's quantum vibrations of the atoms that the zero-point terms cover, with those under 50 cm⁻¹ raised to that. The spread is that of the methods with dispersion. It isn't the whole error, since tunnelling, other paths, anharmonic motion and the other atoms' entropy are left out. None is given where a barrier is too low for the theory, or from a molecule that the method binds by under 3kT. They haven't been checked against measurements, and aren't rates of growth or etching.", "tables": [{"of": "From the adsorbed complex over the saddle. The molecule can desorb instead, so this doesn't rank gases by how readily they react.", "rates": [{"celsius": 100, "log10_per_second": {"r²SCAN+rVV10": 0.0, "HSE06-D3(BJ)": -1.4, "rev-vdW-DF2": 0.7, "RPBE": null, "ωB97M-V": -2.1}, "spread_in_decades": 2.8}, {"celsius": 200, "log10_per_second": {"r²SCAN+rVV10": 2.4, "HSE06-D3(BJ)": 1.3, "rev-vdW-DF2": 2.9, "RPBE": null, "ωB97M-V": 0.7}, "spread_in_decades": 2.2}, {"celsius": 300, "log10_per_second": {"r²SCAN+rVV10": 4.0, "HSE06-D3(BJ)": 3.1, "rev-vdW-DF2": 4.4, "RPBE": null, "ωB97M-V": 2.6}, "spread_in_decades": 1.8}, {"celsius": 400, "log10_per_second": {"r²SCAN+rVV10": 5.0, "HSE06-D3(BJ)": 4.3, "rev-vdW-DF2": 5.4, "RPBE": null, "ωB97M-V": 3.8}, "spread_in_decades": 1.6}]}, {"of": "Backwards from the path's end over the saddle. The molecule can desorb instead, so this doesn't rank gases by how readily they react.", "rates": [{"celsius": 100, "log10_per_second": {"r²SCAN+rVV10": 2.5, "HSE06-D3(BJ)": 1.9, "rev-vdW-DF2": 3.7, "RPBE": null, "ωB97M-V": 0.7}, "spread_in_decades": 3.0}, {"celsius": 200, "log10_per_second": {"r²SCAN+rVV10": 4.7, "HSE06-D3(BJ)": 4.2, "rev-vdW-DF2": 5.6, "RPBE": null, "ωB97M-V": 3.2}, "spread_in_decades": 2.4}, {"celsius": 300, "log10_per_second": {"r²SCAN+rVV10": 6.0, "HSE06-D3(BJ)": 5.6, "rev-vdW-DF2": 6.8, "RPBE": null, "ωB97M-V": 4.8}, "spread_in_decades": 2.0}, {"celsius": 400, "log10_per_second": {"r²SCAN+rVV10": 7.0, "HSE06-D3(BJ)": 6.7, "rev-vdW-DF2": 7.7, "RPBE": null, "ωB97M-V": 6.0}, "spread_in_decades": 1.7}]}]}, "states": {"about": "All of these are r²SCAN+rVV10's, unless a key names another method. An atom's number is its place in the cell, and a bonded neighbour is any atom within about 1.3 times the sum of the covalent radii, which at a saddle can be a mere contact. Energies count from the surface before the step, with any arriving gas far away. An imaginary wavenumber is from DFT's curvature along a direction that the optimiser's model gave, so its size is a lower limit. Stiff vibrations are the harmonic ones above 1300 cm⁻¹, of the atoms around the reacting bonds alone. A slab's gap and edges are those of the whole thin slab at its k-points, surface states and underside included, so they aren't the material's own. Where a molecule has no bound empty level, its LUMO is a state of its box. The dipole is the whole cell's, and is positive where its positive end is on top.", "in_order": [{"state": "the surface before the step", "is": "a minimum", "lengths_Å": {"O97–H101": 0.97, "H109–O97": 2.55, "O105–H109": 0.96}, "stiff_vibrations_per_cm": [3728, 3804], "bonded_neighbours_Å": {"O97": "H101 0.97, Si73 1.63", "H101": "O97 0.97", "O105": "H109 0.96, Si81 1.63", "H109": "O105 0.96"}, "bader_charges_e": {"O97": -1.46, "H101": 0.62, "O105": -1.45, "H109": 0.62}, "gap_eV": {"r²SCAN+rVV10": 6.72, "HSE06-D3(BJ)": 7.77}, "band_edges_from_the_vacuum_eV": {"r²SCAN+rVV10": {"highest_filled": -8.31, "lowest_empty": -1.59}, "HSE06-D3(BJ)": {"highest_filled": -9.17, "lowest_empty": -1.4}}, "dipole_e_Å": -0.08}, {"state": "the arriving gas", "is": "a molecule of BC₆H₁₅O₃", "lengths_Å": {"B113–O124": 1.37}, "stiff_vibrations_per_cm": [1359, 1405, 1437, 1513, 3030, 3073], "bonded_neighbours_Å": {"B113": "O116 1.37, O132 1.37, O124 1.37", "O124": "B113 1.37, C123 1.43"}, "bader_charges_e": {"B113": 2.41, "O124": -1.4}, "homo_lumo_gap_eV": {"r²SCAN+rVV10": 6.7, "HSE06-D3(BJ)": 7.22}}, {"state": "the adsorbed complex", "is": "a minimum off the path, the lowest that was found with the gas whole, which may lie at another site", "energy_eV": -1.09, "lengths_Å": {"B113–O124": 1.37, "O116–H104": 1.81, "O132–H111": 1.9}, "stiff_vibrations_per_cm": [1346, 1380, 1421, 1515, 3031, 3080, 3785, 3808], "bonded_neighbours_Å": {"H104": "O100 0.97", "H111": "O107 0.97", "B113": "O132 1.36, O124 1.37, O116 1.37", "O116": "B113 1.37, C115 1.45", "O124": "B113 1.37, C123 1.45", "O132": "B113 1.36, C131 1.45"}, "bader_charges_e": {"H104": 0.64, "H111": 0.63, "B113": 2.41, "O116": -1.4, "O124": -1.4, "O132": -1.4, "sum over the atoms from the gas": 0.06}, "gap_eV": {"r²SCAN+rVV10": 6.54, "HSE06-D3(BJ)": 7.51}, "dipole_e_Å": 0.53}, {"state": "the path's start", "is": "a minimum", "energy_eV": -0.63, "lengths_Å": {"H101–O124": 1.72, "B113–O105": 3.33, "O97–H101": 0.98, "H109–O97": 2.19, "B113–O124": 1.39, "O105–H109": 0.97}}, {"state": "the saddle", "is": "a saddle", "energy_eV": -0.1, "lengths_Å": {"H101–O124": 1.11, "B113–O105": 1.59, "O97–H101": 1.31, "H109–O97": 1.39, "B113–O124": 1.54, "O105–H109": 1.11}, "angles_deg": {"O97–H101–O124": 158, "B113–O124–H101": 114, "O124–B113–O105": 97, "H109–O105–B113": 107}, "imaginary_wavenumber_per_cm": 548, "stiff_vibrations_per_cm": [1394, 1509, 1629, 1709, 1871, 3034, 3091], "bonded_neighbours_Å": {"O97": "Si73 1.61", "H101": "O124 1.11", "O105": "H109 1.11, B113 1.59, Si81 1.67", "H109": "O105 1.11", "B113": "O116 1.39, O132 1.41, O124 1.54, O105 1.59", "O124": "H101 1.11, C123 1.44, B113 1.54"}, "bader_charges_e": {"O97": -1.52, "H101": 0.66, "O105": -1.54, "H109": 0.65, "B113": 2.44, "O124": -1.32}, "gap_eV": {"r²SCAN+rVV10": 5.49, "HSE06-D3(BJ)": 6.54}, "dipole_e_Å": 0.31}, {"state": "the path's end", "is": "a minimum", "energy_eV": -1.01, "lengths_Å": {"H101–O124": 0.99, "B113–O105": 1.43, "O97–H101": 1.68, "H109–O97": 0.97, "B113–O124": 1.66, "O105–H109": 3.5}, "stiff_vibrations_per_cm": [1381, 1465, 1502, 3042, 3116, 3254, 3636], "bonded_neighbours_Å": {"O97": "H109 0.97, Si73 1.65", "H101": "O124 0.99", "O105": "B113 1.43, Si81 1.59", "H109": "O97 0.97", "B113": "O116 1.40, O105 1.43, O132 1.43, O124 1.66", "O124": "H101 0.99, C123 1.45, B113 1.66"}, "bader_charges_e": {"O97": -1.45, "H101": 0.65, "O105": -1.67, "H109": 0.63, "B113": 2.45, "O124": -1.25}, "gap_eV": {"r²SCAN+rVV10": 5.12, "HSE06-D3(BJ)": 6.17}, "dipole_e_Å": 0.2}, {"state": "the surface after the step", "is": "a minimum", "lengths_Å": {"B113–O105": 1.36, "H109–O97": 0.97, "O105–H109": 3.59}, "stiff_vibrations_per_cm": [1361, 1439, 3763], "bonded_neighbours_Å": {"O97": "H109 0.97, Si73 1.62", "O105": "B113 1.36, Si81 1.61", "H109": "O97 0.97", "B113": "O116 1.35, O105 1.36, O132 1.38"}, "bader_charges_e": {"O97": -1.45, "O105": -1.66, "H109": 0.62, "B113": 2.43}, "gap_eV": {"r²SCAN+rVV10": 6.26, "HSE06-D3(BJ)": 7.25}, "band_edges_from_the_vacuum_eV": {"r²SCAN+rVV10": {"highest_filled": -7.37, "lowest_empty": -1.11}, "HSE06-D3(BJ)": {"highest_filled": -8.19, "lowest_empty": -0.94}}, "dipole_e_Å": 0.35}, {"state": "the leaving gas", "is": "a molecule of C₂H₆O", "lengths_Å": {"H101–O124": 0.96}, "stiff_vibrations_per_cm": [1435, 1518, 2967, 2995, 3826], "bonded_neighbours_Å": {"H101": "O124 0.96", "O124": "H101 0.96, C123 1.43"}, "bader_charges_e": {"H101": 0.56, "O124": -1.11}, "homo_lumo_gap_eV": {"r²SCAN+rVV10": 6.34, "HSE06-D3(BJ)": 6.96}}]}, "structures": {"about": "Positions in Å of the reacting groups and the atoms that hold them, with the vacuum along +z. The slab is periodic in its plane, so two bonded atoms may be printed a cell apart. The minima and saddles are r²SCAN+rVV10's.", "the path's start": "Si73 4.88 7.48 12.34; Si81 5.09 12.16 12.76; O97 5.00 8.30 13.74; H101 4.22 8.35 14.33; O105 4.96 11.37 14.17; H109 5.22 10.44 14.12; B113 3.20 9.66 16.43; C114 6.46 10.48 17.59; C115 5.45 9.38 17.38; O116 4.13 9.95 17.37; H117 6.28 11.00 18.53; H118 7.47 10.06 17.60; H119 6.40 11.20 16.77; H120 5.50 8.64 18.18; H121 5.64 8.87 16.43; C122 2.64 6.14 15.65; C123 3.45 7.22 16.33; O124 3.16 8.49 15.68; H125 2.91 6.06 14.59; H126 2.83 5.18 16.13; H127 1.57 6.36 15.71; H128 3.20 7.30 17.39; H129 4.52 7.01 16.24; C130 3.13 12.82 16.35; C131 2.14 11.81 16.89; O132 2.20 10.55 16.18; H133 4.15 12.50 16.53; H134 2.96 13.78 16.85; H135 3.01 12.96 15.28; H136 1.11 12.16 16.76; H137 2.31 11.62 17.95", "the saddle": "Si73 4.88 7.58 12.36; Si81 5.06 12.06 12.66; O97 4.98 8.55 13.64; H101 4.14 8.92 14.57; O105 4.96 11.00 13.94; H109 5.10 9.93 13.66; B113 4.28 11.00 15.38; C114 7.59 11.23 15.92; C115 6.43 10.36 16.35; O116 5.21 11.12 16.39; H117 7.69 12.09 16.58; H118 8.52 10.66 15.95; H119 7.45 11.60 14.90; H120 6.60 9.97 17.35; H121 6.33 9.50 15.67; C122 2.16 7.87 16.06; C123 3.07 9.01 16.46; O124 3.61 9.62 15.26; H125 2.71 7.11 15.49; H126 1.75 7.40 16.95; H127 1.34 8.23 15.44; H128 2.53 9.80 16.98; H129 3.90 8.68 17.08; C130 4.30 14.15 15.58; C131 3.36 13.14 16.20; O132 3.23 11.95 15.41; H133 5.31 13.74 15.50; H134 4.35 15.05 16.20; H135 3.95 14.45 14.59; H136 2.35 13.55 16.29; H137 3.70 12.86 17.20", "the path's end": "Si73 4.93 7.48 12.38; Si81 5.05 12.30 12.76; O97 5.22 8.05 13.89; H101 4.25 9.20 14.64; O105 4.99 11.47 14.12; H109 6.16 8.17 14.12; B113 4.30 11.33 15.36; C114 7.45 11.78 16.14; C115 6.39 10.74 16.44; O116 5.09 11.31 16.51; H117 7.43 12.57 16.90; H118 8.44 11.32 16.15; H119 7.29 12.23 15.16; H120 6.58 10.27 17.41; H121 6.42 9.95 15.68; C122 2.14 8.05 15.84; C123 3.09 9.14 16.29; O124 3.64 9.81 15.13; H125 2.66 7.30 15.24; H126 1.72 7.55 16.71; H127 1.33 8.47 15.25; H128 2.58 9.92 16.85; H129 3.91 8.75 16.90; C130 4.03 14.35 15.75; C131 3.13 13.27 16.32; O132 3.10 12.10 15.50; H133 5.07 14.00 15.72; H134 3.99 15.24 16.38; H135 3.72 14.63 14.74; H136 2.10 13.63 16.38; H137 3.46 12.99 17.32"}, "notes_on_the_results": {"doubts": ["The path's start lies 0.46 eV above the adsorbed complex. No path up to it was converged, so a higher saddle may lie there. Or a much easier way may start from that complex."]}, "run_times": ["search for the step's paths with the learned potential PET-MAD and D3(BJ) (137 atoms): 6,282 s on 16 vCPUs (AMD EPYC).", "first guesses at the step's saddles with the learned potential PET-MAD and D3(BJ) (137 atoms): 371 s on 16 vCPUs (Intel Xeon).", "searches for saddles and their ends with a learned potential, and not DFT, 3 runs (137 atoms): 54 to 154 s each on one shared H100.", "turning groups about their bonds, with no energies: 3 s on 4 vCPUs (AMD EPYC).", "relaxations with a learned potential, and not DFT, 2 runs (128 to 137 atoms): 37 to 50 s each on one shared H100.", "checks of the proposed structures with the learned potential PET-MAD and D3(BJ), 2 runs (137 atoms): 70 to 280 s each on 8 vCPUs (AMD EPYC, Intel Xeon).", "r²SCAN+rVV10 relaxation in our DFT code, with the learned potential PET-MAD choosing the steps, 10 runs (112 to 137 atoms): 32 to 318 s each on 16 vCPUs (AMD EPYC, Intel Xeon).", "r²SCAN+rVV10 single point in our DFT code, with a search for lower electronic states, 13 runs (112 to 137 atoms): 43 to 132 s each on 16 vCPUs (AMD EPYC, Intel Xeon).", "r²SCAN+rVV10 relaxation of a molecule in our DFT code, with the learned potential PET-MAD choosing the steps, 3 runs (9 to 25 atoms): 38 to 87 s each on 8 vCPUs (AMD EPYC, Intel Xeon).", "r²SCAN+rVV10 single point of a molecule in our DFT code, with a search for lower electronic states, 3 runs (9 to 25 atoms): 26 to 82 s each on 8 vCPUs (AMD EPYC, Intel Xeon).", "r²SCAN+rVV10 search for saddles and their ends in our DFT code, with the learned potential PET-MAD choosing the steps (137 atoms): 1,552 s on 16 vCPUs (AMD EPYC).", "search for the lowest product with the learned potential PET-MAD and D3(BJ) (137 atoms): 1,146 s on 16 vCPUs (AMD EPYC).", "rev-vdW-DF2 single point in our DFT code, with a search for lower electronic states, 2 runs (112 to 128 atoms): 30 to 98 s each on 16 vCPUs (AMD EPYC, Intel Xeon).", "RPBE single point in our DFT code, with a search for lower electronic states, 2 runs (112 to 128 atoms): 18 to 81 s each on 16 vCPUs (AMD EPYC, Intel Xeon).", "HSE06-D3(BJ) single point in our DFT code, with a search for lower electronic states (128 atoms): 174 s on 16 vCPUs (AMD EPYC).", "ωB97M-V single point in our DFT code, with a search for lower electronic states (128 atoms): 708 s on 16 vCPUs (AMD EPYC).", "rev-vdW-DF2 single point of a molecule in our DFT code, with a search for lower electronic states, 2 runs (9 to 25 atoms): 21 to 43 s each on 8 vCPUs (AMD EPYC).", "RPBE single point of a molecule in our DFT code, with a search for lower electronic states, 2 runs (9 to 25 atoms): 31 to 65 s each on 8 vCPUs (Intel Xeon).", "HSE06-D3(BJ) single point of a molecule in our DFT code, with a search for lower electronic states (25 atoms): 31 s on 16 vCPUs (AMD EPYC).", "ωB97M-V single point of a molecule in our DFT code, with a search for lower electronic states (25 atoms): 80 s on 16 vCPUs (AMD EPYC).", "HSE06-D3(BJ) single point of a molecule in our DFT code, with a search for lower electronic states (9 atoms): 136 s on 8 vCPUs (Intel Xeon).", "ωB97M-V single point of a molecule in our DFT code, with a search for lower electronic states (9 atoms): 71 s on 8 vCPUs (AMD EPYC).", "HSE06-D3(BJ) single point in our DFT code, with a search for lower electronic states (112 atoms): 16 s on one H200.", "ωB97M-V single point in our DFT code, with a search for lower electronic states (112 atoms): 26 s on one H200.", "rev-vdW-DF2 single points on 4 structures in our DFT code, with a search for lower electronic states (137 atoms): 418 s on 16 vCPUs (Intel Xeon).", "RPBE single points on 4 structures in our DFT code, with a search for lower electronic states (137 atoms): 102 s on 16 vCPUs (AMD EPYC).", "HSE06-D3(BJ) single points on 4 structures in our DFT code, with a search for lower electronic states (137 atoms): 1,008 s on 16 vCPUs (AMD EPYC).", "ωB97M-V single points on 4 structures in our DFT code, with a search for lower electronic states (137 atoms): 2,375 s on 16 vCPUs (AMD EPYC).", "r²SCAN+rVV10 force constants by finite differences in our DFT code, 5 runs (112 to 137 atoms): 215 to 1,905 s each on 16 vCPUs (AMD EPYC, Intel Xeon).", "r²SCAN+rVV10 force constants by finite differences in our DFT code, 2 runs (9 to 25 atoms): 317 to 507 s each on 8 vCPUs (AMD EPYC, Intel Xeon)."]}